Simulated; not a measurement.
{"formula": "Ti5Se8", "space_group": "C2/m", "property": "orbital make-up of the electronic states", "method": {"name": "r²SCAN, with Löwdin's projections of the states", "program": "our DFT code", "known_error": "In our tests on 61 crystals, our DFT code and VASP agreed within 0.05 eV on a centre and 1 point on a share nine times in ten, but another choice of orbitals often changes a share by 10 to 60% of itself, and typically moves a centre by 0.1 eV, or by 0.3 for an early metal's d and 0.7 for a metal's p."}, "notes": ["Our DFT code projects the states on free atoms' orbitals, made orthogonal by Löwdin's method, and our own script averages over energy, so counts and shares are approximate.", "A shell's centre is the mean energy of the middle 80% of its filled states, over all its element's atoms, and its marks are the means around their 10% and 90% points. Its count includes its share of the bonds, so a formally empty shell has one too.", "Energies are from the Fermi level, and states are counted down to −17 eV. A shell may have gaps between its marks, so its centre is a mean and needn't be a level. Weight in a distant band can pull a mark far out, and the centre too.", "Densities of states are of both spins, and are converged to about 5%, except beside narrow peaks and in dips. Those at the Fermi level are averaged over about 0.1 eV, so beside a steep edge they take in its tail.", "The rest of the states lies in shells that aren't named, such as most elements' outer s, or in no orbital, as between the atoms. Most metals' empty p shells aren't projected on, so their neighbours' counts and shares take in part of that weight.", "These states are calculated without spin–orbit coupling, which would split Se 4p.", "The remaining notes are on the crystal's structure and ground state.", "Without a U, r²SCAN can turn an insulating sulfide or selenide with moments into a metal, as r²SCAN did GaV₄S₈ in our tests, though most such metals had no gap in HSE06 either.", "r²SCAN can give a metal moments that are too large, or that the real one lacks, and can choose the wrong order."], "structure": {"cell": {"a": 11.985, "b": 7.278, "c": 8.583, "beta": 133.26}, "sites": [["Ti", "2a", 0, 0, 0], ["Ti", "4h", 0, 0.2788, 0.5], ["Ti", "4i", 0.2522, 0, 0.0124], ["Se", "4i", 0.035, 0, 0.3329], ["Se", "4i", 0.4571, 0, 0.6769], ["Se", "8j", 0.2079, 0.2511, 0.1724]], "relaxed_in": "r²SCAN", "starting_structure": "a calculated one, made by putting other elements into a structure from the Materials Project or the Crystallography Open Database and relaxing it with the learned potential PET-OMat"}, "values": {"filled_shells": {"Ti 3d": {"electrons_per_atom": 2.8, "centre_eV": -2.8, "lower_mark_eV": null, "upper_mark_eV": -0.3}, "Se 4p": {"electrons_per_atom": 4.6, "centre_eV": -3.63, "lower_mark_eV": -5.4, "upper_mark_eV": -2.0}}, "states_at_the_fermi_level_per_eV_per_atom": 0.4, "mean_states_per_eV_per_atom_in_ranges_from_the_fermi_level": {"−1.5 to 0 eV": 0.26, "−0.3 to 0 eV": 0.37, "0 to 0.3 eV": 0.63, "0 to 1.5 eV": 1.09}, "shares_at_the_fermi_level_percent": {"Ti 3d": 85, "Se 4p": 11, "the rest": 4}, "states_at_the_fermi_level_per_eV_per_atom_of_its_element": {"Ti 3d": 0.88, "Se 4p": 0.071}}, "ground_state": {"method": "r²SCAN", "program": "our DFT code", "energy_above_hull_meV_per_atom": 0, "magnetic_order": "antiferromagnetic"}, "notes_on_the_results": {"notes": ["Part of Ti 3d lies far down, among the s bands, which pull its lower mark down to −7.0 eV, so that isn't given as a value.", "Within 1.5 eV of the Fermi level the density of states, per eV and atom and averaged over about 0.1 eV, is highest (1.50) at +1.05 eV. Within 1.5 eV of the Fermi level it is lowest (0.050) at −0.95 eV."]}, "run_times": {"this_property": ["Our DFT code, r²SCAN single point with density of states (26 atoms, 120 k-points, 600-point k-mesh for the density of states, spin-polarised): 6.4 min on 16 vCPUs (AMD EPYC)."]}}